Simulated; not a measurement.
{"formula": "K2Ce2SnSe6", "space_group": "C2/m", "property": "orbital make-up of the electronic states", "method": {"name": "r²SCAN+rVV10, with Löwdin's projections of the states", "program": "our DFT code", "known_error": "In our tests on 61 crystals, our DFT code and VASP agreed within 0.05 eV on a centre and 1 point on a share nine times in ten, but another choice of orbitals often changes a share by 10 to 60% of itself, and typically moves a centre by 0.1 eV, or by 0.3 for an early metal's d and 0.7 for a metal's p."}, "notes": ["Our DFT code projects the states on free atoms' orbitals, made orthogonal by Löwdin's method, and our own script averages over energy, so counts and shares are approximate.", "A shell's centre is the mean energy of the middle 80% of its filled states, over all its element's atoms, and its marks are the means around their 10% and 90% points. Its count includes its share of the bonds, so a formally empty shell has one too.", "Energies are from the valence-band top, and states are counted down to −12 eV, or −17 for K 3p, Ce 5d, Sn 5s, Sn 5p and Se 4p. A shell may have gaps between its marks, so its centre is a mean and needn't be a level. Weight in a distant band can pull a mark far out, and the centre too.", "The shares of the highest filled and the lowest empty state are means over any states that are degenerate with them. Those within 0.3 eV can differ, since a flatter band nearby can outweigh that state.", "The rest of the states lies in shells that aren't named, such as most elements' outer s, or in no orbital, as between the atoms. Most metals' empty p shells aren't projected on, so their neighbours' counts and shares take in part of that weight.", "The d shell of Ce is wide enough to take in part of the neighbours' states, so its weight in the filled states can be too high.", "These states are calculated without spin–orbit coupling, which would split Ce 4f, Se 4p and Sn 5p.", "The remaining notes are on the crystal's structure and ground state.", "r²SCAN leaves the 4f electron of trivalent Ce at the Fermi level, which can make an insulator a metal. A partly filled 4f shell has several states in r²SCAN, and a calculation can end in one that is up to 0.1 eV per atom above the lowest."], "caution": "The crystal's structure or ground state is in some doubt; see the notes after the results.", "values": {"filled_shells": {"K 3p": {"electrons_per_atom": 6.0, "centre_eV": -13.66, "lower_mark_eV": -13.7, "upper_mark_eV": -13.5}, "Ce 5d": {"electrons_per_atom": 2.1, "centre_eV": null, "lower_mark_eV": null, "upper_mark_eV": -1.2}, "Ce 4f": {"electrons_per_atom": 1.0, "centre_eV": -1.13, "lower_mark_eV": -2.0, "upper_mark_eV": -0.1}, "Sn 5s": {"electrons_per_atom": 1.9, "centre_eV": -5.06, "lower_mark_eV": -7.9, "upper_mark_eV": -0.1}, "Sn 5p": {"electrons_per_atom": 1.7, "centre_eV": null, "lower_mark_eV": null, "upper_mark_eV": -2.0}, "Se 4p": {"electrons_per_atom": 4.6, "centre_eV": -1.96, "lower_mark_eV": -3.1, "upper_mark_eV": -1.1}}, "shares_within_0.3_eV_of_the_valence_band_top_percent": {"Se 4p": 42, "Sn 5s": 24, "Ce 4f": 19, "Ce 5d": 13, "the rest": 3}, "shares_within_0.3_eV_of_the_conduction_band_bottom_percent": {"Ce 4f": 97, "Se 4p": 2, "Ce 5d": 1, "the rest": 1}, "shares_of_the_highest_filled_state_percent": {"Se 4p": 42, "Sn 5s": 23, "Ce 4f": 18, "Ce 5d": 11, "the rest": 6}, "shares_of_the_lowest_empty_state_percent": {"Ce 4f": 99}}, "structure": {"cell": {"a": 7.361, "b": 12.771, "c": 7.887, "beta": 107.21}, "sites": [["K", "4g", 0, 0.1613, 0], ["Ce", "4h", 0, 0.3341, 0.5], ["Sn", "2c", 0, 0, 0.5], ["Se", "4i", 0.2788, 0, 0.2948], ["Se", "8j", 0.2365, 0.173, 0.7037]], "relaxed_in": "r²SCAN+rVV10", "starting_structure": "a calculated one from the Alexandria database"}, "ground_state": {"method": "r²SCAN+rVV10", "program": "our DFT code", "energy_above_hull_meV_per_atom": 75, "magnetic_order": "none"}, "notes_on_the_results": {"notes": ["Part of Ce 5d lies far down, among the s bands, which pull its lower mark down to −11.6 eV, and can pull its centre too, which comes out at −3.28 eV, so neither is given as a value.", "Part of Sn 5p lies far down, among the s bands, which pull its lower mark down to −11.5 eV, and can pull its centre too, which comes out at −3.76 eV, so neither is given as a value.", "The highest energy at which K 3p holds most of the states is −13.59 eV, and the next band begins 0.80 eV above that.", "The remaining notes are on the crystal's structure and ground state.", "In r²SCAN+rVV10, a gap as narrow as this crystal's is often half the real one, or less.", "Its Ce comes out tetravalent, with no moment, which is doubtful in a compound without N, O, F or Cl: in our tests Ce was trivalent in all 30 such compounds that had a gap and a measured structure, though most of their formulas ask for that. So the real crystal, if it exists, may have moments on Ce, and then a narrower gap or none, whatever the method's usual error."]}, "run_times": {"this_property": ["Our DFT code, r²SCAN+rVV10 single point with density of states (11 atoms, 100 k-points, 648-point k-mesh for the density of states): 85 s on 16 vCPUs (Intel Xeon)."]}}